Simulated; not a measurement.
{"formula": "CuGa2AsTe2", "space_group": "I-4m2", "property": "point defect", "of": {"defect": "As on Te's site"}, "method": {"name": "r²SCAN+rVV10 supercell at one k-point, searched from several starting structures in PBEsol, corrected for its size, and set against HSE06's band edges", "program": "VASP 6.6.1, with our DFT code for the band edges and the permittivity, and pydefect 0.10.1 for the correction", "known_error": "This sort of defect wasn't checked systematically, but donors' levels deeper than 0.1 eV were 0.4 eV from measured ones on average, and anion vacancies' 0.6 eV; formation energies were 0.5 eV off for Schottky and Frenkel pairs, nearly all in halides, and a like calculation of neutral oxygen vacancies was 0.8 eV off."}, "notes": ["Charges from +1 to −1 were calculated, in a supercell of 54 atoms whose images lie 12.4 Å apart. There, at one mean-value k-point, away from Γ, VASP relaxed seven defect structures with PBEsol, and then, with r²SCAN+rVV10, the best at each charge that the defect held. A relaxation stops, often at its first step in the second functional, once it is predicted to gain under 4 meV more in the first or 8 meV in the second, and that gain is counted. One that runs out of steps may have up to 50 meV left. The size correction (after Kumagai and Oba) uses a static permittivity of 12.3 to 12.5 by axis, from our DFT code's perturbation theory with r²SCAN. That functional gives this crystal a direct gap of only 0.42 eV, so the permittivity is a rough one, from a coarse k-mesh that avoids the points of high symmetry.", "Only the nearest neighbours are listed, so longer bonds may be left out.", "The remaining notes are on the crystal's structure and ground state.", "The ground state's two gaps alone don't show whether spin–orbit coupling has inverted the bands.", "r²SCAN+rVV10 puts Cu's and Ag's filled d levels too high, so such a compound's gap is typically 0.6 to 1.1 eV too narrow, and can close.", "With spin–orbit coupling a gap in r²SCAN+rVV10 is usually too narrow, unless the bands are inverted, so it needn't be nearer the real one than the gap without."], "structure": {"cell": {"a": 4.141, "c": 17.755}, "sites": [["Cu", "2a", 0, 0, 0], ["Ga", "4e", 0, 0, 0.3266], ["As", "2c", 0, 0.5, 0.25], ["Te", "4f", 0, 0.5, 0.582]], "relaxed_in": "r²SCAN+rVV10", "starting_structure": "a calculated one, made by putting other elements into a structure from the Materials Project or the Crystallography Open Database and relaxing it with the learned potential PET-OMat"}, "values": {"host_band_gap_eV": 0.94, "stable_charges": [0, -1], "transition_levels": [{"charges": "0/-1", "above_valence_band_eV": 0.03, "below_conduction_band_eV": 0.91, "kind": "shallow acceptor"}], "formation_energy_with_fermi_level_at_valence_band_top_eV": {"0": 0.64, "-1": 0.67}, "formation_energy_with_fermi_level_in_mid_gap_eV": 0.2, "growth_for_these_energies": {"favours_the_defect": "most", "chemical_potentials_from_elements_at_0_K_eV": {"As": 0.0, "Te": -0.2}, "in_equilibrium_with": ["the phases into which the crystal would decompose, in its place", "elemental As", "elemental Cu", "solid GaAs from the Materials Project", "solid CuGaTe₂ from the Materials Project"]}, "opposite_growth": {"chemical_potentials_from_elements_at_0_K_eV": {"As": -0.33, "Te": -0.28}, "in_equilibrium_with": ["the phases into which the crystal would decompose, in its place", "solid GaAs from the Materials Project", "solid GaTe from the Materials Project"], "adds_to_formation_energy_eV": 0.25}}, "ground_state": {"method": "r²SCAN+rVV10", "program": "our DFT code", "energy_above_hull_meV_per_atom": 17, "magnetic_order": "none"}, "notes_on_the_results": {"notes": ["Aligned by the mean electrostatic potential, HSE06's valence-band top lies 0.36 eV below r²SCAN+rVV10's, and its conduction-band bottom 0.19 eV above r²SCAN+rVV10's, whose gap is 0.40 eV with the supercell's settings. These values leave out spin–orbit coupling, which narrows the ground state's gap by 0.15 eV. Unless it is said below, a deep level stays put while those edges move, so its depth changes by that edge's shift.", "The level (0/−1) is shallow: no deeper state of its hole was found by a search that began in PBEsol, and a hydrogen-like model with a calculated band mass of 0.39 free-electron masses binds it by roughly 0.034 eV.", "At a charge of −1, it has 2 Cu at 2.35 Å and 2 Ga at 2.42 Å, where Te had 2 Cu at 2.53 Å and 2 Ga at 2.63 Å.", "These energies put the crystal 17 meV per atom above its competing phases of other formulas, which is within the functional's error, so it is taken as level with them, which narrows the chemical potentials' range or fixes them.", "With the Fermi level less than 0.27 eV below the conduction-band bottom its energy is below zero, so it would form until it had pushed the Fermi level back."]}, "run_times": {"this_property": ["Our DFT code, r²SCAN single point, 2 runs (6 atoms): 8 s (64 k-points) and 9 s (243 k-points) on 4 vCPUs (AMD EPYC).", "Our DFT code, r²SCAN single point with band energies, 3 runs (6 atoms): from 9 s (147 k-points, bands at 4 k-points) to 16 s (144 k-points, bands at 87 k-points) on 4 vCPUs (AMD EPYC), summing to 38 s.", "Our DFT code, HSE06 single point with band energies (6 atoms, 147 k-points, bands at 4 k-points): 87 s on 16 vCPUs (AMD EPYC).", "Our DFT code, HSE06 single point (6 atoms, 147 k-points): 37 s on 16 vCPUs (AMD EPYC).", "Our DFT code, r²SCAN DFPT permittivity and Born charges with their ground state (6 atoms, 64 k-points): 4.2 min on 4 vCPUs (AMD EPYC).", "Our DFT code, r²SCAN DFPT Γ-point phonons with their ground state (6 atoms, 64 k-points): 18 min on 4 vCPUs (AMD EPYC).", "pydefect, finite-size charge corrections, 6 runs: 2 s each on 4 vCPUs (AMD EPYC), summing to 12 s.", "Its runs, timed or not, include those on the perfect crystal, and any on an element, but not those behind its hull of competing phases."]}}